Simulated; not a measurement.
{"formula": "Ba2Au6ZnGa", "space_group": "R-3m", "property": "Bader charges", "method": {"name": "r²SCAN, with Bader's analysis of the density", "program": "our DFT code", "known_error": "In our tests on over 100 crystals, our DFT code's and VASP's mean charges of an element differed by 0.01 e in the median, and by about 0.3 e at most, in perchlorates, where our DFT code's match a calculation with all the electrons."}, "notes": ["A Bader charge is not an oxidation state: in a salt it's usually smaller, and in an alloy it also counts how the atoms share the space.", "Our own script averages the atoms' charges, and gives any maximum of the density on a bond between two like atoms of a non-metal or metalloid to those atoms.", "Electrons between the atoms, as in an electride, count as an atom's unless the density has a maximum there.", "The values leave out spin–orbit coupling."], "structure": {"cell": {"a": 6.894, "c": 17.757}, "sites": [["Ba", "6c", 0, 0, 0.2826], ["Au", "18h", 0.1391, 0.8609, 0.1105], ["Zn", "3a", 0, 0, 0], ["Ga", "3b", 0, 0, 0.5]], "relaxed_in": "r²SCAN", "starting_structure": "a calculated one from the Alexandria database"}, "values": {"mean_charges_e": {"Ba": 1.41, "Au": -0.66, "Zn": 0.49, "Ga": 0.66}, "mean_basin_volumes_Å3": {"Ba": 27.8, "Au": 26.9, "Zn": 13.6, "Ga": 13.0}}, "ground_state": {"method": "r²SCAN", "program": "our DFT code", "energy_above_hull_meV_per_atom": 51, "magnetic_order": "none"}, "repeats": [{"of": "Bader's analysis", "report": ["The program critic2 divided VASP's r²SCAN density of our DFT code's structure among the atoms by Bader's method.", "Bader charges, in e, as each element's mean: Ba +1.41, Au −0.66, Zn +0.50 and Ga +0.67."]}], "run_times": {"this_property": ["Our DFT code, r²SCAN single point with Bader charges (10 atoms, 7×7×7 k-mesh): 28 s on 4 vCPUs (AMD EPYC)."]}}